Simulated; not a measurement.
{"material": "amorphous SiO₂/largely crystalline HfO₂ with an oxide layer of 50% Sm and 50% Ti", "family": "dipole layers between amorphous silica and largely crystalline hafnia", "design": {"dopant": "Ti", "codopant": "Sm", "share": 50}, "added_cations_1e14_per_cm2": {"Sm": 3.63, "Ti": 3.63}, "method": "Learned potentials made this structure. NEP89 quenched the two films, and PET-MAD relaxed them, and then, with every mass set to 25 u, melted the middle of the stack at 5000 K, held it at 3200 K for 4.5 ps, cooled it to 1400 K in 9 ps and then to 100 K, and relaxed it. r²SCAN in our DFT code at 500 eV (PAW, Γ point, dipole correction) then relaxed it for up to 12 steps, towards 0.12 eV/Å. Atoms tagged 0 stayed where the potentials put them, and those tagged 2 moved as one body. The undoped stacks' and crystalline oxides' values were calculated beforehand in our DFT code, with the same PAW files. A threshold shift is the vacuum step of a blank, which is the same stack with a layer of HfO₂, less this stack's. The learned potential is poor for open 4f shells, so it melted Y in place of Sm, and only the DFT relaxation tells the two apart. There Sm is trivalent, with its 4f electrons held in the core, so their levels are left out of the gap.", "check_against_measurements": "This method missed its check: for six elements, differences between mean shifts were 0.32 V off, where 0.25 was allowed and predicting no change gives 0.44. That supports a large change's direction, and not its size. The other quantities are unchecked. No measured shift was compared for Sm. Measured with Ti alone, in other stacks: about +0.25 V for 1 nm of its oxide (Maeng et al., Applied Physics Letters 96, 082905, 2010).", "limits": "There is no silicon channel, gate metal or fixed charge, and the layer was put at the interface by hand. The potentials have no explicit long-range electrostatics. PET-MAD's energies favour large dipoles more than r²SCAN's do, so it probably exaggerates differences between layers. The slab's free faces can set its gap. The melt's height is fixed by an assumed volume for each oxide, which the added thickness mostly repeats.", "note": "This is one small glass. Its step scatters from glass to glass by 0.6 to 1.2 V, depending on the layer, so only the mean of many is a prediction. A state's shares are as our DFT code divides it among the atoms, and another division would give other shares.", "caution": "Some of these results are doubtful; see the notes after them.", "zero_of_the_shifts": "The blank only adds HfO₂ to HfO₂, which should shift nothing, yet its vacuum step lies 0.26 ± 0.05 V from that of the stack with no layer, for an unknown cause. So the zero of these shifts is unsure by about that much, and those from the blank were mostly more negative than the measured ones. This layer's mean shift is negative from the blank and positive from the stack with no layer, so the calculation doesn't show which way it moves a threshold.", "threshold_shift_of_all_cells_V": {"mean": -0.202, "standard_error": 0.065, "cells": 126, "mean_from_the_stack_with_no_layer": 0.062}, "r2SCAN": {"vacuum_step_hafnia_less_silica_eV": -2.195, "slab_gap_eV": 2.782, "highest_filled_state_shares": {"O": 0.95, "Si": 0.03, "Hf": 0.0, "Sm": 0.02, "Ti": 0.0}, "lowest_empty_state_shares": {"O": 0.2, "Si": 0.0, "Hf": 0.03, "Sm": 0.0, "Ti": 0.76}, "threshold_shift_V": 0.587, "largest_force_left_eV_per_angstrom": 0.092, "dopants": {"Sm": {"effective_coordination_number": 5.28, "oxygen_bond_angstrom": 2.34, "share_of_its_oxygens_on_Si": 0.72, "share_of_its_oxygens_on_Hf": 0.22}, "Ti": {"effective_coordination_number": 4.35, "oxygen_bond_angstrom": 1.871, "share_of_its_oxygens_on_Si": 0.38, "share_of_its_oxygens_on_Hf": 0.5}}, "Si_O_Si_bridges": 40, "oxygens_on_one_Si": 16, "O_O_bonds": 0}, "structure_from_the_learned_potentials": {"cell_angstrom": [10.5, 10.5, 29.0], "elements": "O O O Si O Si O Si O O O Si Si O Si O Si O O Si O O O Si Si O O O Si Si O Si O Si O Si O Si O Si O O Si O Si O O O O Si O O O O O O O O O O Si O Si O Si O O O O O Si O Hf Hf O Hf O O O O O O Hf O Hf Hf O Hf O Hf O O O O O Hf Hf Hf O O Hf O Hf O O O O Hf Hf O O O Hf O O O Hf O O Hf O O O Hf O O O O O O Hf O Hf O O O Hf O O Hf O O Hf O Sm Ti O Ti Sm O O Sm O O O O O O O Sm Ti O O O O Ti", "tags": "1110100110100011111010010000001110010101011001001011010100111100100011102221121221221211112211121112121211212121221211222122212121112122121212211111111111111111111111", "positions_angstrom": [[2.619, 5.644, 9.92], [0.501, 3.037, 13.904], [4.631, 0.673, 9.882], [3.048, 6.274, 8.452], [3.52, 5.103, 12.444], [3.704, 4.766, 5.987], [3.866, 1.414, 7.498], [2.3, 8.948, 11.501], [10.109, 9.623, 10.051], [5.513, 8.206, 5.372], [6.737, 5.184, 12.05], [8.765, 9.824, 6.305], [5.03, 0.634, 8.314], [2.208, 0.648, 5.549], [9.989, 9.539, 11.697], [3.75, 9.281, 12.039], [5.655, 7.186, 9.031], [8.978, 0.254, 12.248], [5.684, 5.698, 9.721], [8.962, 6.721, 6.496], [5.549, 4.071, 14.064], [8.94, 5.704, 7.776], [10.147, 10.12, 5.461], [2.318, 5.773, 11.517], [7.987, 1.631, 8.292], [7.657, 6.452, 5.526], [0.04, 3.918, 8.933], [5.44, 9.821, 7.423], [5.764, 9.775, 5.816], [8.961, 4.293, 8.573], [1.034, 9.707, 12.236], [6.033, 9.743, 15.393], [0.932, 1.291, 9.272], [3.611, 1.467, 5.897], [2.461, 5.691, 5.384], [3.97, 4.508, 13.898], [8.666, 0.412, 7.495], [6.559, 4.619, 10.534], [1.766, 6.825, 7.631], [0.927, 10.148, 9.169], [6.324, 6.992, 7.57], [8.049, 4.498, 9.89], [0.03, 3.805, 12.539], [6.371, 1.542, 8.365], [6.106, 6.777, 5.964], [9.045, 4.32, 12.954], [8.414, 3.063, 7.643], [5.112, 5.533, 5.561], [2.163, 9.412, 9.924], [1.471, 6.856, 6.022], [6.236, 8.276, 10.035], [8.875, 1.78, 9.667], [4.819, 0.511, 5.221], [0.975, 5.028, 12.062], [8.879, 8.308, 6.901], [4.009, 2.198, 12.073], [3.632, 4.993, 7.608], [3.628, 3.132, 5.575], [2.08, 7.349, 11.757], [9.164, 0.084, 14.931], [8.22, 0.457, 13.658], [4.749, 10.209, 14.587], [1.202, 9.896, 5.967], [1.726, 8.403, 5.488], [5.126, 1.796, 11.014], [1.096, 9.805, 7.571], [4.09, 7.516, 8.651], [7.354, 10.024, 5.488], [5.861, 3.15, 10.473], [0.084, 2.718, 11.355], [10.398, 2.43, 9.785], [10.402, 6.494, 5.754], [4.165, 9.442, 23.346], [9.422, 9.437, 23.358], [5.312, 0.689, 23.779], [3.172, 9.424, 19.604], [3.271, 3.088, 14.519], [0.386, 2.437, 21.961], [4.593, 2.475, 18.072], [5.637, 5.941, 21.96], [5.308, 4.192, 23.775], [4.618, 9.569, 18.054], [4.161, 5.938, 23.345], [8.168, 2.437, 21.775], [5.794, 0.745, 18.443], [1.503, 0.689, 22.243], [9.605, 7.512, 19.436], [0.532, 7.886, 17.879], [9.59, 0.69, 19.836], [8.368, 5.857, 19.639], [0.388, 9.439, 21.962], [8.163, 5.941, 21.774], [1.789, 0.648, 20.075], [9.578, 4.128, 20.019], [4.315, 4.247, 19.934], [1.498, 7.688, 22.239], [5.596, 4.183, 18.438], [3.21, 2.421, 19.709], [6.972, 4.258, 20.009], [2.872, 0.694, 23.718], [0.621, 0.714, 18.299], [0.065, 7.683, 23.773], [3.028, 5.997, 19.674], [5.307, 7.689, 23.776], [7.08, 7.565, 20.023], [4.313, 0.7, 19.899], [8.126, 0.689, 23.736], [5.884, 7.965, 18.226], [4.162, 2.438, 23.347], [1.788, 4.206, 20.136], [2.911, 5.935, 21.756], [9.325, 5.195, 17.845], [1.499, 4.187, 22.24], [2.917, 9.45, 21.758], [7.488, 1.842, 14.04], [5.643, 9.442, 21.966], [8.435, 2.403, 19.674], [4.063, 5.588, 17.762], [2.868, 4.19, 23.714], [9.42, 2.435, 23.357], [0.383, 5.936, 21.957], [1.464, 5.935, 18.314], [8.123, 7.69, 23.731], [6.753, 4.19, 22.257], [0.065, 4.186, 23.775], [7.107, 2.53, 18.058], [2.915, 2.437, 21.757], [1.348, 4.288, 16.392], [2.869, 7.691, 23.708], [9.841, 9.589, 17.927], [8.633, 9.356, 19.649], [0.965, 1.351, 16.197], [9.417, 5.935, 23.356], [6.995, 0.875, 20.116], [8.122, 4.188, 23.731], [8.172, 9.447, 21.775], [0.504, 4.071, 18.494], [0.069, 0.686, 23.778], [1.837, 7.75, 20.073], [6.757, 0.69, 22.26], [6.199, 8.333, 16.165], [5.642, 2.439, 21.967], [6.752, 7.69, 22.258], [4.348, 7.589, 19.566], [8.339, 1.952, 16.173], [1.559, 2.761, 15.32], [9.372, 8.249, 12.441], [8.273, 5.779, 16.446], [5.092, 1.743, 13.86], [6.138, 0.874, 11.937], [7.129, 9.528, 18.402], [9.0, 8.276, 14.535], [1.83, 9.505, 18.085], [7.773, 6.374, 14.567], [9.527, 7.251, 16.406], [6.891, 5.977, 17.83], [3.526, 5.62, 14.984], [6.487, 0.551, 16.323], [9.736, 2.388, 17.965], [5.777, 9.25, 11.852], [7.449, 4.783, 13.678], [1.796, 2.472, 18.326], [8.028, 4.131, 15.659], [7.122, 9.609, 13.958], [1.803, 7.388, 16.316], [2.565, 5.82, 16.501]]}, "structure_after_r2SCAN": {"cell_angstrom": [10.5, 10.5, 29.0], "elements": "O O O Si O Si O Si O O O Si Si O Si O Si O O Si O O O Si Si O O O Si Si O Si O Si O Si O Si O Si O O Si O Si O O O O Si O O O O O O O O O O Si O Si O Si O O O O O Si O Hf Hf O Hf O O O O O O Hf O Hf Hf O Hf O Hf O O O O O Hf Hf Hf O O Hf O Hf O O O O Hf Hf O O O Hf O O O Hf O O Hf O O O Hf O O O O O O Hf O Hf O O O Hf O O Hf O O Hf O Sm Ti O Ti Sm O O Sm O O O O O O O Sm Ti O O O O Ti", "tags": "1110100110100011111010010000001110010101011001001011010100111100100011102221121221221211112211121112121211212121221211222122212121112122121212211111111111111111111111", "positions_angstrom": [[2.629, 5.621, 9.891], [0.448, 3.187, 13.959], [4.612, 0.717, 9.876], [3.048, 6.274, 8.452], [3.816, 5.217, 12.278], [3.704, 4.766, 5.987], [3.866, 1.414, 7.498], [2.272, 8.958, 11.519], [10.096, 9.594, 9.801], [5.513, 8.206, 5.372], [6.812, 5.367, 11.974], [8.765, 9.824, 6.305], [5.03, 0.634, 8.314], [2.208, 0.648, 5.549], [9.84, 9.46, 11.381], [3.636, 9.432, 12.148], [5.654, 7.2, 9.026], [9.048, 0.29, 11.947], [5.679, 5.698, 9.681], [8.962, 6.721, 6.496], [5.822, 4.289, 14.036], [8.94, 5.704, 7.776], [10.147, 10.12, 5.461], [2.494, 5.788, 11.481], [7.987, 1.631, 8.292], [7.657, 6.452, 5.526], [0.04, 3.918, 8.933], [5.44, 9.821, 7.423], [5.764, 9.775, 5.816], [8.961, 4.293, 8.573], [0.821, 9.465, 12.202], [6.462, 9.887, 15.23], [0.969, 1.315, 9.3], [3.611, 1.467, 5.897], [2.461, 5.691, 5.384], [4.275, 4.734, 13.76], [8.666, 0.412, 7.495], [6.58, 4.667, 10.514], [1.766, 6.825, 7.631], [0.97, 10.188, 9.122], [6.324, 6.992, 7.57], [8.067, 4.5, 9.892], [0.137, 3.891, 12.497], [6.371, 1.542, 8.365], [6.106, 6.777, 5.964], [9.204, 4.574, 12.762], [8.414, 3.063, 7.643], [5.112, 5.533, 5.561], [2.146, 9.457, 9.966], [1.471, 6.856, 6.022], [6.196, 8.292, 10.045], [8.902, 1.793, 9.66], [4.819, 0.511, 5.221], [1.248, 4.999, 12.157], [8.879, 8.308, 6.901], [4.077, 2.236, 12.097], [3.632, 4.993, 7.608], [3.628, 3.132, 5.575], [2.198, 7.345, 11.75], [9.589, 0.393, 14.548], [8.457, 0.64, 13.395], [5.118, 10.161, 14.416], [1.202, 9.896, 5.967], [1.726, 8.403, 5.488], [5.151, 1.815, 11.0], [1.096, 9.805, 7.571], [4.09, 7.516, 8.651], [7.354, 10.024, 5.488], [5.899, 3.192, 10.517], [0.145, 2.764, 11.358], [10.416, 2.451, 9.784], [10.402, 6.494, 5.754], [4.697, 9.81, 23.07], [9.954, 9.805, 23.082], [5.844, 1.057, 23.504], [3.663, 9.786, 19.334], [3.487, 3.382, 14.392], [0.917, 2.805, 21.685], [5.064, 2.83, 17.775], [6.169, 6.309, 21.684], [5.84, 4.559, 23.499], [5.096, 9.904, 17.824], [4.693, 6.306, 23.069], [8.7, 2.805, 21.499], [6.283, 1.092, 18.17], [2.035, 1.057, 21.967], [10.071, 7.884, 19.171], [0.982, 8.266, 17.636], [10.094, 1.067, 19.591], [8.857, 6.215, 19.364], [0.92, 9.806, 21.686], [8.695, 6.308, 21.498], [2.307, 1.029, 19.808], [10.078, 4.515, 19.781], [4.831, 4.607, 19.654], [2.029, 8.055, 21.963], [6.087, 4.525, 18.155], [3.702, 2.793, 19.41], [7.48, 4.585, 19.73], [3.403, 1.061, 23.442], [1.097, 1.074, 18.081], [0.597, 8.051, 23.497], [3.501, 6.348, 19.389], [5.839, 8.057, 23.5], [7.584, 7.951, 19.79], [4.814, 1.076, 19.623], [8.658, 1.057, 23.46], [6.364, 8.302, 18.048], [4.694, 2.806, 23.071], [2.299, 4.565, 19.853], [3.442, 6.303, 21.48], [9.734, 5.521, 17.576], [2.031, 4.555, 21.964], [3.448, 9.818, 21.482], [7.762, 2.046, 13.746], [6.175, 9.81, 21.69], [8.91, 2.782, 19.394], [4.451, 5.918, 17.484], [3.4, 4.558, 23.438], [9.951, 2.802, 23.081], [0.914, 6.304, 21.681], [1.891, 6.319, 18.06], [8.654, 8.057, 23.455], [7.285, 4.557, 21.981], [0.596, 4.554, 23.499], [7.578, 2.835, 17.787], [3.447, 2.804, 21.481], [1.678, 4.664, 16.133], [3.4, 8.059, 23.432], [10.305, 9.972, 17.666], [9.1, 9.75, 19.382], [1.318, 1.606, 16.002], [9.949, 6.303, 23.08], [7.521, 1.204, 19.846], [8.653, 4.556, 23.455], [8.703, 9.814, 21.499], [0.953, 4.444, 18.24], [0.601, 1.054, 23.502], [2.322, 8.112, 19.805], [7.289, 1.058, 21.984], [6.638, 8.505, 16.033], [6.174, 2.807, 21.691], [7.284, 8.058, 21.982], [4.816, 7.927, 19.34], [8.902, 2.282, 15.804], [1.808, 3.069, 15.162], [9.094, 8.213, 12.026], [8.637, 6.183, 16.189], [5.332, 1.861, 13.872], [6.194, 0.886, 11.885], [7.612, 9.888, 18.125], [9.73, 8.565, 14.143], [2.304, 9.862, 17.833], [8.168, 6.716, 14.358], [9.908, 7.606, 16.193], [7.318, 6.334, 17.647], [3.866, 5.964, 14.725], [6.83, 0.796, 16.046], [10.222, 2.774, 17.742], [5.774, 9.206, 11.993], [7.676, 5.111, 13.552], [2.279, 2.849, 18.024], [8.3, 4.493, 15.452], [7.519, 9.777, 13.867], [2.146, 7.741, 16.009], [2.93, 6.18, 16.246]]}, "notes_on_the_results": {"known_limit": "Where our DFT code holds a lanthanide's 4f shell in the core, it uses pslibrary's PAW files with an added f projector. That projector was set by agreement with VASP, so a repeat in VASP isn't wholly independent. "}, "run_times": ["melt and quench of 2 cells with the learned potential PET-MAD, 64 runs (166 atoms): 2,433 to 7,972 s each on 4 vCPUs (AMD EPYC, Intel Xeon).", "r²SCAN relaxation in our DFT code, 128 runs (166 atoms): 126 to 1,040 s each on 16 vCPUs (AMD EPYC, Intel Xeon).", "HSE06 single point in our DFT code, 4 runs (166 atoms): 474 to 921 s each on 16 vCPUs (AMD EPYC)."]}